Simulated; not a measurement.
{"step": "MoF6* + SiCl3* → MoF5* + SiCl3F*", "face": "hexagonal MoSi₂(10-11)", "about": "Part of a network of reactions for the thermal atomic layer deposition of MoSi2 on itself. The slab was cut from the crystal at rev-vdW-DF2's lattice (a = 4.612, c = 6.600 Å), and is 6.8 Å thick, with its lowest 45% of atoms held and Si outermost. In rev-vdW-DF2 it had the lowest surface energy, by only 0.7%, of 24 endings of 6 low-index faces that aren't polar, each in its smallest cell, at chemical potentials midway between those of the film's equilibria with its two neighbouring solids. In rev-vdW-DF2's tests of this slab with Cl, CO and an adatom, a finer k-mesh than the energies' moved an energy of adsorption by up to 0.02 eV (1.5%), a wider cell (where the site was the same) by 0.02 eV (1.3%), and more held layers by 0.03 eV (2.0%), where the percentages are of those energies' mean size. The solid MoSi2 of a cycle's reactions is the usual form, against which this one's static energy is +0.028 eV an atom in rev-vdW-DF2. The film is taken to be this form of the crystal, though it may grow in another, or be amorphous.", "method": "Plane-wave PAW DFT in our DFT code. rev-vdW-DF2 made the structures and vibrations, from starts that learned potentials proposed, and r²SCAN+rVV10, optB88-vdW and RPBE are single points on those structures. optB88-vdW is close kin to rev-vdW-DF2, so their agreement shows little, and RPBE has no dispersion, so it binds large fragments too weakly. A star marks what is adsorbed. Each fragment is alone in its cell on a clean face, where a film that grows is crowded and rough. Energies are electronic, with no zero-point energy unless they say so. The slab is Mo30Si70, with its lowest 45 atoms held, in a cell of 1.78 nm² by 25 Å, with a dipole correction. Its k-mesh is 2×2 shifted for structures and 2×2 shifted for energies, which are extrapolated from a Gaussian smearing of 0.2 eV. Each energy had a search for lower electronic states. rev-vdW-DF2's also tested for a magnet, and the other methods have spin only where it found one. Wavenumbers are with the slab held still, so by the reduced mass the stretch of a bond to one of its atoms is too low, by up to about half where that atom is much the lighter. Reactants and products are each at their lowest found, and apart, from runs that aren't among those timed here. For a metal complex that any cycle doses, a whole silane, H2, O2, O3 and N2O, that is only among the forms in which it lands from the gas. Atoms count as bonded within 1.22 times the sum of their covalent radii plus 0.1 Å, and hollows of different stacking aren't told apart.", "search": "The learned potential PET-MAD began 36 scans and 80 guesses with the bonds half made, and refined the lowest, which it also tried at 24 other places. Another learned potential climbed from 32 copies of the lowest tops. DFT tried 2 of the lowest paths, and a lower one may exist. Moves between sites and conformers are taken to be faster than the step. One calculator jumped between all these structures, which is the likely cause of any warning on its trajectory's energy.", "known_errors": ["Against 15 barriers of small molecules on Ru, Rh, Ir and NiAl, derived from measurements (three are those of functionals that match molecular beams, one of them RPBE), the mean absolute error was 0.41 eV (46% of the mean size) in rev-vdW-DF2, 0.50 (55%) in r²SCAN+rVV10, 0.35 (39%) in optB88-vdW and 0.16 (18%) in RPBE. On average rev-vdW-DF2 put the 7 from the gas 0.56 eV (77%) too low, the 5 splittings on the surface 0.29 eV (31%) too low and the 3 recombinations 0.28 eV (22%) too high. In rev-vdW-DF2, 29 differences between them of over 0.2 eV (0.87 on average) were 58% off, and 86% had the right sign. So rev-vdW-DF2 missed our pass mark (0.2 eV and 25%, with differences under 50% off and 85% right in sign). RPBE met it. Trends between faces are barely tested. No measured case had a halogen, a precursor or a large ligand, or was on Mo or a silicide.", "In all 26 whole reactions that were checked against tabulated enthalpies (of metal halides, carbonyls and RuO₄), all four methods put the way from the gaseous precursor to the film too far uphill, by a mean 1.6 to 1.9 eV a molecule (47% to 57% of the mean size). Their spread doesn't show this error, and how it's shared among the steps is unknown.", "A random 162 steps were searched again on PET-MAD alone, about three times as hard and from another seed. In rev-vdW-DF2 its top was over 0.1 eV lower (about 14% of a typical barrier) in 24, and that much higher in 11. Only 10 of the lower ones were converged saddles that lead to the products, and those were at most 0.5 eV lower.", "As a test of the program alone, VASP made r²SCAN+rVV10 single points on the same structures for 1099 steps of smaller fragments without spin. Its barriers differed from our DFT code's by a mean 0.004 eV (0.6% of their mean size), and by at most 0.03."], "outcome": "On the lowest proposed path DFT couldn't converge this step's saddle, so the barrier is only an estimate, which may be too high or too low. The top is no stationary point: DFT relaxed it with its reacting coordinates held where PET-MAD's path was highest, and with springs on any other bond within the adsorbate that was about to part. ", "reaction_energy_eV": {"rev-vdW-DF2": -0.67, "r²SCAN+rVV10": -0.73, "optB88-vdW": -0.56, "RPBE": -0.53, "range": "0.20 eV, 32% of their mean size (0.17 eV without RPBE)", "signs": "agree"}, "in_rev-vdW-DF2": {"apart": {"MoF6*": "F to 1 Si (×2); F to 1 Mo", "SiCl3*": "Si to 1 Si", "MoF5*": "Mo to 2 Mo and 2 Si; F to 1 Si (×3); F to 1 Mo", "SiCl3F*": "no bond to the slab"}, "at_the_top": {"bonds_to_the_slab_Å": {"F2–Si(s)": [1.71], "F7–Si(s)": [1.74], "Si9–Si(s)": [2.43]}, "own_bonds_Å": {"Mo1–F2": 2.35, "Mo1–F3": 1.85, "Mo1–F4": 2.0, "Mo1–F5": 1.86, "Mo1–F6": 1.86, "Mo1–F7": 2.27, "F4–Si9": 2.2, "Cl8–Si9": 2.15, "Si9–Cl10": 2.07, "Si9–Cl11": 2.08}, "bader_charge_e": -1.84, "bader_charges_e": {"Mo1": 2.43, "F2": -0.87, "F3": -0.55, "F4": -0.71, "F5": -0.6, "F6": -0.57, "F7": -0.87, "Cl8": -0.73, "Si9": 2.03, "Cl10": -0.71, "Cl11": -0.7}, "work_function_eV": {"clean": 5.08, "with_it": 5.75}, "moment_of_the_cell_μB": 1.84, "largest_move_of_a_slab_atom_Å": 0.43}}, "notes": ["MoF6* is taken as it lands from the gas, with no full bond from its Mo to the slab. A form with one may be much lower, and may be the one in which it lands on another face.", "SiCl3F* is taken as it lands from the gas, with no full bond from its Si to the slab. A form with one may be much lower, and may be the one in which it lands on another face.", "Whatever has over nine atoms other than H is in a wider cell than the rest. Each energy is taken against its own cell's clean slab.", "Past the top further bonds part, to give MoF4* + SiCl2F* + Cl* + F*, so the path doesn't end at the equation's products, and any backward rate follows only from detailed balance."], "notes_on_the_results": {"doubts": ["MoF6* moves an atom of the slab by 1.3 Å, so it doesn't simply lie on the face as that was cut.", "MoF5* moves an atom of the slab by 1.09 Å, so it doesn't simply lie on the face as that was cut."]}, "run_times": ["a search for a fragment's poses with the learned potential PET-MAD (107 atoms): 960 s on 16 vCPUs (AMD EPYC).", "a search for a step's saddles with the learned potential PET-MAD (111 atoms): 6,734 s on 16 vCPUs (Intel Xeon).", "rev-vdW-DF2 search for a saddle and its ends in our DFT code, with the learned potential PET-MAD choosing the steps (111 atoms): 11,632 s on 16 vCPUs (AMD EPYC).", "rev-vdW-DF2 relaxation of a slab in our DFT code (100 atoms): 159 s on 16 vCPUs (Intel Xeon).", "rev-vdW-DF2 single point on a slab in our DFT code, with a search for lower electronic states, 3 runs (100 to 111 atoms): 22 to 452 s each on 16 vCPUs (AMD EPYC, Intel Xeon).", "r²SCAN+rVV10 single point on a slab in our DFT code, with a search for lower electronic states, 2 runs (100 to 111 atoms): 117 to 955 s each on 16 vCPUs (AMD EPYC, Intel Xeon).", "optB88-vdW single point on a slab in our DFT code, with a search for lower electronic states, 2 runs (100 to 111 atoms): 34 to 741 s each on 16 vCPUs (AMD EPYC, Intel Xeon).", "RPBE single point on a slab in our DFT code, with a search for lower electronic states, 2 runs (100 to 111 atoms): 27 to 117 s each on 16 vCPUs (AMD EPYC).", "searches for saddles and their ends with a learned potential, and not DFT (111 atoms): 33 s on one shared H100.", "rev-vdW-DF2 force constants of an adsorbate by finite differences in our DFT code, 2 runs (111 atoms): 1,910 to 8,567 s each on 16 vCPUs (Intel Xeon)."]}